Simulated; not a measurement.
{"formula": "KLu(CO3)2", "space_group": "C2/c", "property": "relaxed structure and formation energy", "method": {"name": "r²SCAN", "program": "dft", "known_error": "On oxides and halides in our tests, it missed measured formation enthalpies by 0.07 eV per atom and volumes by 1% on average. Its competing phases and elements may have used any of our builds. Put on one zero, their energies agreed within 0.13 meV per atom in nine of ten, but about one magnetic run in fifty ended in another state."}, "notes": ["A learned potential took the relaxation's first steps, and DFT finished it. No distortion of lower symmetry was looked for, except any that an order of spins or orbitals brings, so the crystal may be unstable against one.", "The hull is built from a list of measured and predicted phases of these elements, in the same method. Most of those were relaxed by a learned potential and then loosely by DFT, which in a few left the potential's cell as it was.", "A label such as O1 counts that element's sites, in the structure's order.", "The formation energy is relative to bcc K, hcp Lu (ferromagnetic in r²SCAN, unlike the real metal; the moments lower that metal by about 25 meV per Lu atom), graphite and O₂ molecules.", "Our list of phases has no other structure of this formula, so none was compared.", "The relaxed crystal is itself among the listed phases, one from the Materials Project.", "The gap in r²SCAN is typically 20 to 30% too narrow, by our tests."], "structure": {"cell": {"a": 8.33, "b": 9.412, "c": 6.841, "beta": 110.12}, "sites": [["K", "4e", 0, 0.1202, 0.25], ["Lu", "4e", 0, 0.5926, 0.25], ["C", "8f", 0.2294, 0.374, 0.2506], ["O", "8f", 0.0813, 0.3811, 0.1008], ["O", "8f", 0.173, 0.2317, 0.7301], ["O", "8f", 0.2351, 0.022, 0.6206]], "relaxed_in": "r²SCAN", "before_relaxation": {"source": "a calculated one from the Materials Project", "space_group": "C2/c", "cell": {"a": 8.462, "b": 9.4, "c": 6.862, "beta": 110.77}, "sites": [["K", "4e", 0, 0.1203, 0.25], ["Lu", "4e", 0, 0.5955, 0.25], ["C", "8f", 0.2319, 0.3776, 0.256], ["O", "8f", 0.0832, 0.3822, 0.1043], ["O", "8f", 0.1675, 0.2278, 0.7212], ["O", "8f", 0.2344, 0.0157, 0.6165]]}}, "values": {"formation_energy_eV_per_atom": -2.293, "energy_above_hull_meV_per_atom": 0, "cohesive_energy_eV_per_atom": 6.04, "band_gap_eV": 5.11, "gap_is_direct": true, "least_direct_gap_eV": 5.11, "density_g_per_cm3": 4.41, "volume_Å3_per_atom": 12.59, "magnetic_order": "none", "dimensions_of_bonding": 3, "is_polar": false, "nearest_neighbours_Å": {"C–O": 1.26, "Lu–O": 2.23, "K–O": 2.76}, "neighbours": {"K": "10 O at 2.76 to 3.27 Å [2 more O at 3.63 Å]", "Lu": "8 O at 2.23 to 2.44 Å", "C": "3 O (1 at 1.26, 1 at 1.28 and 1 at 1.31 Å)", "O1": "1 C at 1.31 Å, 2 Lu at 2.27 and 2.44 Å and 1 K at 2.83 Å", "O2": "1 C at 1.26 Å, 1 Lu at 2.23 Å and 2 K at 3.02 and 3.27 Å", "O3": "1 C at 1.28 Å, 1 Lu at 2.34 Å and 2 K at 2.76 and 2.77 Å"}, "shortest_distances_of_other_pairs_Å": {"K–C": 3.06, "Lu–Lu": 3.84}, "lowest_mixture_of_other_formulas": [{"formula": "Lu2(CO3)3", "space_group": "I2_13", "share_of_atoms": 0.7, "formation_energy_eV_per_atom": -2.376, "structure_is_by_analogy": true}, {"formula": "K2CO3", "space_group": "P2_1/c", "share_of_atoms": 0.3, "formation_energy_eV_per_atom": -1.914, "structure_is_from": "the Materials Project"}], "energy_above_that_mixture_meV_per_atom": -56}, "notes_on_the_results": {"notes": ["Through its 8 O, Lu shares edges with 2 Lu and 2 C, and corners with 4 C. Through its 3 O, C shares an edge with 1 Lu, and corners with 2 Lu. That count leaves out K.", "No moments survive from a start with parallel spins.", "The band gap is direct, at the zone-boundary point k = (0, 1, 0). Here k is in the reciprocal axes of the conventional cell."]}, "run_times": {"relaxation_and_ground_state": ["r²SCAN single point (20 atoms, 45 k-points, spin-polarised): 10 s on 4 vCPUs (AMD EPYC).", "r²SCAN single point (20 atoms, 160 k-points): 11 s on 16 vCPUs (AMD EPYC).", "r²SCAN relaxation (20 atoms, 45 k-points, 7 steps): 10 s on 16 vCPUs (AMD EPYC).", "r²SCAN single point with band energies, 2 runs (20 atoms, 45 k-points): 9 s (bands at 33 k-points) and 15 s (bands at 89 k-points) on 16 vCPUs.", "r²SCAN single point with band energies (20 atoms, 45 k-points, bands at 28 k-points): 14 s on 4 vCPUs (AMD EPYC).", "Together these used 14 vCPU-minutes."]}}